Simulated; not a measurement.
{"formula": "RbSmS2", "space_group": "R-3m", "property": "band gap", "method": {"name": "HSE06, without phonons or spin–orbit coupling", "program": "our DFT code", "known_error": "In our tests on six semiconductors with 4f electrons in the core, HSE06's gap was narrower than the measured one, mostly an edge of absorption, by 0.35 eV on average and by up to 0.6."}, "notes": ["Real 4f levels can lie within the gap, and absorb light below it.", "Coordinates of k are in the reciprocal axes of the conventional cell.", "The remaining notes are on the crystal's structure and ground state.", "Sm is calculated as trivalent, with its 4f electrons held in the core, so their moment and levels are left out. Its PAW file is pslibrary's, regenerated with an added f projector that was set by agreement with VASP."], "structure": {"cell": {"a": 4.132, "c": 22.868}, "sites": [["Rb", "3a", 0, 0, 0], ["Sm", "3b", 0, 0, 0.5], ["S", "6c", 0, 0, 0.2326]], "relaxed_in": "r²SCAN+rVV10", "starting_structure": "a measured one from the Crystallography Open Database"}, "values": {"band_gap_eV": 3.14, "gap_type": "indirect", "valence_top_at": "Γ", "conduction_bottom_at": "zone-boundary point k = (0, 0.5, 1)", "least_direct_gap_eV": 3.72, "least_direct_gap_at": "zone-boundary point k = (0, 0.5, 1)"}, "ground_state": {"method": "r²SCAN+rVV10", "program": "our DFT code", "energy_above_hull_meV_per_atom": 0, "band_gap_eV": 2.54, "magnetic_order_without_4f_moments": "none"}, "run_times": {"this_property": ["Our DFT code, HSE06 single point with band energies (4 atoms, 100 k-points, bands at 2 k-points): 21 s on 16 vCPUs (AMD EPYC)."]}}